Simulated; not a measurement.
{"formula": "NaPO3NH3", "space_group": "P6_3", "property": "point defect", "of": {"defect": "N on O's site"}, "method": {"name": "DD-RSH-CAM supercell at one k-point, with the atoms held where r²SCAN left them after a search in PBEsol, and corrected for its size", "program": "VASP 6.6.1, with our DFT code for the band gap and the permittivities, and pydefect 0.10.1 for the correction"}, "notes": ["Charges from +1 to −1 were calculated, in a supercell of 108 atoms whose images lie 9.9 Å apart. There, at one mean-value k-point, away from Γ, VASP relaxed eleven defect structures with PBEsol, and then, with r²SCAN, the best at each charge that the defect held. A relaxation stops, often at its first step in the second functional, once it is predicted to gain under 4 meV more in the first or 8 meV in the second, and that gain is counted. One that runs out of steps may have up to 50 meV left. The size correction (after Kumagai and Oba) uses a static permittivity of 4.4 to 5.6 by axis.", "Each charge's spin was chosen at a k-point that splits degenerate levels, and in PBEsol unless another came close there, so a higher one may be the true one. Only the nearest neighbours are listed, so longer bonds may be left out.", "In our tests on nine oxides of Zn, Cd or main-group metals, DD-RSH-CAM's gap was always wider than the measured one, by 0.7 eV on average. So this gap may be too wide, and levels may lie nearer one edge or both than is given.", "The remaining notes are on the crystal's structure and ground state.", "The gap in r²SCAN is typically 20 to 30% too narrow, by our tests."], "caution": "Some of these results are doubtful; see the notes after them.", "structure": {"cell": {"a": 5.743, "c": 5.995}, "sites": [["Na", "2a", 0, 0, 0], ["P", "2b", "1/3", "2/3", 0.1901], ["O", "6c", 0.1495, 0.3739, 0.2485], ["N", "2b", "1/3", "2/3", 0.8923], ["H", "6c", 0.1549, 0.6473, 0.8314]], "relaxed_in": "r²SCAN", "starting_structure": "a calculated one from the Materials Project"}, "values": {"host_band_gap_eV": 9.99, "stable_charges": [1, 0, -1], "transition_levels": [{"charges": "+1/0", "above_valence_band_eV": 3.78, "below_conduction_band_eV": 6.21}, {"charges": "0/-1", "above_valence_band_eV": 4.23, "below_conduction_band_eV": 5.75}]}, "ground_state": {"method": "r²SCAN", "program": "our DFT code", "energy_above_hull_meV_per_atom": 0, "magnetic_order": "none"}, "notes_on_the_results": {"notes": ["VASP then ran DD-RSH-CAM on three of the defect's structures and on the perfect cell, with the atoms held. Those are the states that were stable in r²SCAN or might become so, and the hybrid hasn't tested any other charge. The valence-band top is the perfect cell's highest level, moved by r²SCAN's step from its k-point to the true top, and the gap of 10.0 eV is DD-RSH-CAM's by our DFT code. DD-RSH-CAM's share of exact exchange falls from 100% at short range to 42% at long range, which is the inverse of the crystal's electronic permittivity, and is half way between at 0.3 Å.", "As the Fermi level rises through the gap, the defect's charge goes from +1 to 0, then −1. (+1/0) lies 3.78 eV above the valence-band top and 6.21 eV below the conduction-band bottom. (0/−1) lies 4.23 eV above the valence-band top and 5.75 eV below the conduction-band bottom.", "Counting from the valence-band top, the study from r²SCAN's energies, in HSE06's gap of 7.1 eV, has (+1/0) at 1.38 eV; (0/−1) at 2.29 eV. That puts (+1/0) 5.68 eV and (0/−1) 4.77 eV below HSE06's conduction-band bottom.", "At a charge of −1, it has 1 H at 1.05 Å and 1 P at 1.56 Å, where O had 1 P at 1.51 Å and 1 H at 1.76 Å. At a charge of 0, with one unpaired electron and 81% of the atoms' spin on one N, it has 1 H at 1.07 Å and 1 P at 1.63 Å, where O had 1 P at 1.51 Å and 1 H at 1.76 Å, and one H atom has moved 0.7 Å towards the defect's site. At a charge of +1, with two unpaired electrons and 85% of the atoms' spin on one N, it has 1 P at 1.70 Å, 1 H at 1.94 Å and 1 Na at 2.57 Å, where O had 1 P at 1.51 Å, 1 H at 1.76 Å and 1 Na at 2.39 Å.", "At a charge of 0, DD-RSH-CAM leaves a force of 2.6 eV/Å, net of any in the perfect cell, on an atom, so that state might gain up to some tenths of an eV by relaxing."], "on_the_method": {"known_error": "This sort of defect wasn't checked systematically, but donors' levels deeper than 0.1 eV were 0.4 eV from measured ones on average, and anion vacancies' 0.2 eV."}}, "run_times": {"this_property": ["Our DFT code, r²SCAN DFPT permittivity and Born charges with their ground state (18 atoms, 4×4×4 k-mesh, further k-points of its own for the field's response): 8 s on 16 vCPUs (AMD EPYC).", "Our DFT code, RPA@r²SCAN dielectric matrix at one q-point with its ground state (18 atoms, 2×2×2 k-mesh, 714 empty bands, 150 eV screening cutoff): 15 s on 16 vCPUs (AMD EPYC).", "Our DFT code, DD-RSH-CAM single point (18 atoms, 4×4×4 k-mesh): 46 s on 16 vCPUs (AMD EPYC).", "Our DFT code, r²SCAN single point (18 atoms, 4×4×4 k-mesh): 7 s on 4 vCPUs (AMD EPYC).", "Our DFT code, HSE06 single point (18 atoms, 4×4×4 k-mesh): 22 s on 16 vCPUs (AMD EPYC).", "Our DFT code, r²SCAN single point with band energies (18 atoms, 5×5×5 k-mesh, bands at 4 k-points): 12 s on 4 vCPUs (AMD EPYC).", "Our DFT code, r²SCAN DFPT Γ-point phonons, permittivity and Born charges with their ground state (18 atoms, 4×4×4 k-mesh, further k-points of its own for the field's response): 21 s on 16 vCPUs (AMD EPYC).", "pydefect, finite-size charge corrections, 12 runs: 2 to 4 s each on 4 vCPUs (AMD EPYC), summing to 32 s.", "Its runs, timed or not, include those on the perfect crystal, and the semilocal search for the defect's structures."]}}